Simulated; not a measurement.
{"formula": "(H3O)Nd(SO4)2", "space_group": "P2_1/c", "property": "Bader charges", "method": {"name": "r²SCAN+rVV10, with Bader's analysis of the density", "program": "our DFT code", "known_error": "In our tests on ten compounds of lanthanides with 4f in the core, our DFT code's charge on the lanthanide was 0.03 to 0.08 e higher than VASP's, and no other element's differed by more."}, "notes": ["Sites are numbered by element in the order of the structure's list, and are given only where an element's atoms differ by 0.05 e or more.", "A Bader charge is not an oxidation state: in a salt it's usually smaller, and in an alloy it also counts how the atoms share the space.", "Our own script averages the atoms' charges, and gives any maximum of the density on a bond between two like atoms of a non-metal or metalloid to those atoms.", "The remaining notes are on the crystal's structure and ground state.", "The crystal lies 7 meV per atom above another structure of this formula, one from Alexandria in space group P2_1/c too but with its atoms arranged differently.", "A real form can lie above another if it is made at high pressure or temperature. DFT can also misrank two forms, as r²SCAN puts rutile above anatase, and hcp Co above bcc.", "Nd is calculated as trivalent, with its 4f electrons held in the core, so their moment and levels are left out. Its PAW file is pslibrary's, regenerated with an added f projector that was set by agreement with VASP.", "The gap in r²SCAN+rVV10 is usually too narrow, but the 4f levels that are left out, above all Pr's and Tb's, can really lie inside a wide gap, and make the real one narrower still."], "caution": "The crystal's structure or ground state is in some doubt; see the notes after the results.", "values": {"mean_charges_e": {"Nd": 2.37, "H": 0.69, "S": 4.08, "O": -1.4}, "charges_of_unlike_sites_e": {"O1": -1.44, "O2": -1.43, "O3": -1.44, "O4": -1.43, "O5": -1.42, "O6": -1.42, "O7": -1.4, "O8": -1.4, "O9": -1.23}, "mean_basin_volumes_Å3": {"Nd": 15.6, "H": 1.4, "S": 3.5, "O": 14.7}}, "structure": {"cell": {"a": 8.597, "b": 6.967, "c": 10.619, "beta": 90.96}, "sites": [["Nd", "4e", 0.0586, 0.1688, 0.3456], ["H", "4e", 0.3525, 0.5304, 0.6601], ["H", "4e", 0.4105, 0.7443, 0.1297], ["H", "4e", 0.4667, 0.071, 0.8672], ["S", "4e", 0.1917, 0.6646, 0.3913], ["S", "4e", 0.2774, 0.3502, 0.0825], ["O", "4e", 0.1005, 0.5093, 0.323], ["O", "4e", 0.1326, 0.6781, 0.5199], ["O", "4e", 0.115, 0.0704, 0.5627], ["O", "4e", 0.1512, 0.6619, 0.8129], ["O", "4e", 0.2645, 0.1949, 0.1791], ["O", "4e", 0.3112, 0.2653, 0.9582], ["O", "4e", 0.3568, 0.6291, 0.392], ["O", "4e", 0.3836, 0, 0.6211], ["O", "4e", 0.4362, 0.628, 0.6662]], "relaxed_in": "r²SCAN+rVV10", "starting_structure": "a measured one from the Crystallography Open Database"}, "ground_state": {"method": "r²SCAN+rVV10", "program": "our DFT code", "energy_above_hull_meV_per_atom": 7, "magnetic_order_without_4f_moments": "none"}, "notes_on_the_results": {"notes": ["The remaining notes are on the crystal's structure and ground state.", "Its volume ends 7% smaller than in the measured structure from which it began. The calculation leaves out thermal and zero-point expansion.", "Started from a learned potential's guess instead, DFT relaxes the crystal into another form, with space group P2_1/c and 10.50 Å³ per atom, which is 12 meV per atom lower, and which the energy above the hull doesn't count."]}, "run_times": {"this_property": ["Our DFT code, r²SCAN+rVV10 single point with Bader charges (60 atoms, 72 k-points): 52 s on 16 vCPUs (AMD EPYC)."]}}